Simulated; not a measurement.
{"series": "Sr on Nb's site in different crystals", "what_changes": "the host, in order of its band gap", "about": "These values are gathered from the members' own records, and the series may have further members that aren't given here. A pair of members is compared in the methods that have both. The methods disagree on it if two put it in opposite orders, each by more than any stated margin, and it's otherwise too close to tell if one is within that margin. Signs are counted likewise. A percentage is null where the mean size is within the margin. Agreement between methods doesn't show that they're right.", "quantities": [{"quantity": "the donor level, at which it stops being positive, in eV below the conduction-band bottom", "methods_and_checks": ["Each member is one guest atom in a supercell at one k-point, corrected for the cell's size, and usually by a larger cell in r²SCAN, which in narrow gaps has four. With VASP its structures were searched for in PBEsol and relaxed in r²SCAN, with rVV10 where that is named. The hybrids HSE06 and DD-RSH-CAM, in our DFT code, start mainly from those and from each other's, and r²SCAN's levels are set against HSE06's band edges, so the three aren't independent. Spin–orbit coupling is left out. Where an element has several sites, members may be on different ones. A value that isn't settled is left out, and the members' own records have further doubts. On 104 measured levels r²SCAN was 14% of the gap off on average, which passed our mark. It missed on 3d metals on a site and in Ge. On 105 measured levels HSE06 was 13% of the gap off on average, which passed our mark. It missed on 3d metals on a site, on interstitials and in Ge. On 98 measured levels DD-RSH-CAM was 16% of the gap off on average, which passed our mark. It missed on 3d metals on a site, on interstitials, in Ge, on single acceptors, on interstitial hydrogen and on 3d metals. The tests of the method as it's run here weren't blind: the calculation, and our rules for which values count, were refined after results on those cases had been seen, though nothing was fitted to them. In earlier blind tests against measurement, all three passed our mark on hydrogen and missed it on single donors, and r²SCAN passed it on 3d metals and missed it on single acceptors. A level in the gap is never negative, so the tally of signs says nothing here."], "members": [{"member": "Nb2O5 (C2/c)", "note": "It has no larger supercell.", "r²SCAN": 2.5, "HSE06": 2.49, "DD-RSH-CAM": 2.74}, {"member": "LiNbO3 (R3c)", "note": "It is (+1/−1) in each method.", "r²SCAN": 3.38, "HSE06": 3.32, "DD-RSH-CAM": 3.62}], "agreement": {"margin": 0.05, "all methods": {"on_each_member's_sign": {"agree": 2, "disagree": 0}, "on_each_pair's_order": {"agree": 1, "disagree": 0}}, "HSE06 against r²SCAN": {"on_each_member's_sign": {"agree": 2, "disagree": 0}, "on_each_pair's_order": {"agree": 1, "disagree": 0}, "mean_difference": -0.035, "mean_absolute_difference_as_percent_of_the_mean_size": 1.2, "mean_absolute_difference_in_changes_between_members_as_percent_of_their_mean_size": 5.7}, "DD-RSH-CAM against r²SCAN": {"on_each_member's_sign": {"agree": 2, "disagree": 0}, "on_each_pair's_order": {"agree": 1, "disagree": 0}, "mean_difference": 0.24, "mean_absolute_difference_as_percent_of_the_mean_size": 8.2, "mean_absolute_difference_in_changes_between_members_as_percent_of_their_mean_size": 0.0}}}, {"quantity": "the acceptor level, at which it turns negative, in eV above the valence-band top", "methods_and_checks": ["Each member is one guest atom in a supercell at one k-point, corrected for the cell's size, and usually by a larger cell in r²SCAN, which in narrow gaps has four. With VASP its structures were searched for in PBEsol and relaxed in r²SCAN, with rVV10 where that is named. The hybrids HSE06 and DD-RSH-CAM, in our DFT code, start mainly from those and from each other's, and r²SCAN's levels are set against HSE06's band edges, so the three aren't independent. Spin–orbit coupling is left out. Where an element has several sites, members may be on different ones. A value that isn't settled is left out, and the members' own records have further doubts. On 104 measured levels r²SCAN was 14% of the gap off on average, which passed our mark. It missed on 3d metals on a site and in Ge. On 105 measured levels HSE06 was 13% of the gap off on average, which passed our mark. It missed on 3d metals on a site, on interstitials and in Ge. On 98 measured levels DD-RSH-CAM was 16% of the gap off on average, which passed our mark. It missed on 3d metals on a site, on interstitials, in Ge, on single acceptors, on interstitial hydrogen and on 3d metals. The tests of the method as it's run here weren't blind: the calculation, and our rules for which values count, were refined after results on those cases had been seen, though nothing was fitted to them. In earlier blind tests against measurement, all three passed our mark on hydrogen and missed it on single donors, and r²SCAN passed it on 3d metals and missed it on single acceptors. A level in the gap is never negative, so the tally of signs says nothing here."], "members": [{"member": "Nb2O5 (C2/c)", "note": "It has no larger supercell.", "r²SCAN": 1.7, "HSE06": 1.71, "DD-RSH-CAM": 2.37}, {"member": "LiNbO3 (R3c)", "note": "It is (+1/−1) in each method.", "r²SCAN": 1.65, "HSE06": 1.81, "DD-RSH-CAM": 2.57}], "agreement": {"margin": 0.05, "all methods": {"on_each_member's_sign": {"agree": 2, "disagree": 0}, "on_each_pair's_order": {"agree": 0, "disagree": 0, "too_close_to_tell": 1}}, "HSE06 against r²SCAN": {"on_each_member's_sign": {"agree": 2, "disagree": 0}, "on_each_pair's_order": {"agree": 0, "disagree": 0, "too_close_to_tell": 1}, "mean_difference": 0.085, "mean_absolute_difference_as_percent_of_the_mean_size": 5.1, "mean_absolute_difference_in_changes_between_members_as_percent_of_their_mean_size": 300.0}, "DD-RSH-CAM against r²SCAN": {"on_each_member's_sign": {"agree": 2, "disagree": 0}, "on_each_pair's_order": {"agree": 0, "disagree": 0, "too_close_to_tell": 1}, "mean_difference": 0.795, "mean_absolute_difference_as_percent_of_the_mean_size": 47.5, "mean_absolute_difference_in_changes_between_members_as_percent_of_their_mean_size": 500.0}}}, {"quantity": "formation energy from the elements at 0 K, with the Fermi level in mid-gap, in eV", "methods_and_checks": ["The guest comes from its element at 0 K, and any atom that it replaces returns to its own, so no compound limits their chemical potentials. The Fermi level is in the middle of HSE06's gap, and each method has its own lowest charge there. The elements have r²SCAN's structures and magnetic orders in each method, but for weak moments and moves worth under 0.05 eV, and any change that r²SCAN found in a larger supercell is added in each. Unless it's noted otherwise, the r²SCAN and rev-vdW-DF2 values are VASP's, shifted by our DFT code's difference from it on single points in r²SCAN. The HSE06 value comes from the same code and supercells as its levels, with no dispersion forces. The rev-vdW-DF2 value comes from single points in VASP on r²SCAN's structures and spins, at each charge within 0.5 eV of the lowest in r²SCAN. HSE06's and rev-vdW-DF2's formation energies haven't been checked against measurements."], "members": [{"member": "Nb2O5 (C2/c)", "note": "HSE06's value rests on elemental Nb, and a hybrid is poorly suited to a metal with partly filled d bands. It has no larger supercell.", "r²SCAN": 5.1, "HSE06": 5.11, "rev-vdW-DF2": 4.58}, {"member": "LiNbO3 (R3c)", "note": "HSE06's value rests on elemental Nb, and a hybrid is poorly suited to a metal with partly filled d bands. The shift of VASP's values is 0.46 eV upwards.", "r²SCAN": 5.36, "HSE06": 5.41, "rev-vdW-DF2": 4.95}], "agreement": {"margin": 0.1, "all methods": {"on_each_member's_sign": {"agree": 2, "disagree": 0}, "on_each_pair's_order": {"agree": 1, "disagree": 0}}, "HSE06 against r²SCAN": {"on_each_member's_sign": {"agree": 2, "disagree": 0}, "on_each_pair's_order": {"agree": 1, "disagree": 0}, "mean_difference": 0.03, "mean_absolute_difference_as_percent_of_the_mean_size": 0.6, "mean_absolute_difference_in_changes_between_members_as_percent_of_their_mean_size": 15.4}, "rev-vdW-DF2 against r²SCAN": {"on_each_member's_sign": {"agree": 2, "disagree": 0}, "on_each_pair's_order": {"agree": 1, "disagree": 0}, "mean_difference": -0.465, "mean_absolute_difference_as_percent_of_the_mean_size": 8.9, "mean_absolute_difference_in_changes_between_members_as_percent_of_their_mean_size": 42.3}}}]}